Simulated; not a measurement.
{"formula": "CaY2SnO6", "space_group": "R3", "property": "refractive index and optical absorption", "method": {"name": "r²SCAN by independent particles, moved to HSE06's gap, without excitons, local fields, phonons or spin–orbit coupling", "program": "dft", "known_error": "In our tests on 54 crystals with direct gaps over 1.2 eV, it missed the refractive index measured below the gap by 3% on average, while Abbe numbers were about a quarter too high, and absorption near the edge was often only half the measured."}, "notes": ["The remaining notes are on the crystal's structure and ground state.", "The gap in r²SCAN is typically 20 to 30% too narrow, by our tests."], "structure": {"cell": {"a": 5.678, "c": 14.918}, "sites": [["Ca", "3a", 0, 0, 0], ["Y", "3a", 0, 0, 0.2184], ["Y", "3a", 0, 0, 0.7219], ["Sn", "3a", 0, 0, 0.5111], ["O", "9b", 0.0051, 0.3704, 0.7792], ["O", "9b", 0.0553, 0.6689, 0.2723]], "relaxed_in": "r²SCAN", "starting_structure": "a calculated one from the Alexandria database"}, "values": {"refractive_index_at_long_wavelengths": 1.88, "electronic_permittivity": 3.55, "refractive_index_at_589_nm": 1.91, "refractive_index_at_589_nm_by_polarisation": {"across c": 1.93, "along c": 1.89}, "birefringence_at_long_wavelengths": 0.041, "birefringence_at_589_nm": 0.043, "abbe_number": 43, "onset_of_direct_absorption_at_1_per_μm_eV": 5.49, "onset_above_band_gap_eV": 0.21, "onset_of_direct_absorption_at_10_per_μm_eV": 5.99, "direct_absorption_at_589_nm_per_μm": 0, "efficiency_of_an_ideal_solar_cell_0.5_μm_thick_by_direct_absorption_percent": 0.0}, "ground_state": {"method": "r²SCAN", "program": "dft", "energy_above_hull_meV_per_atom": 58, "magnetic_order": "none"}, "notes_on_the_results": {"notes": ["Every transition is moved up by 1.00 eV, which makes the least direct gap 5.48 eV, as in HSE06. The band gap in HSE06 is 5.28 eV, and without phonons nothing is absorbed between the two.", "The transition across r²SCAN's least direct gap, at Γ, is allowed: its Kane energy 2|p|²/m is 5.04 eV, as a mean over polarisations (5.1 across c and 4.8 along c). That is summed over the 3 transitions within about 0.03 eV of the lowest.", "The polarisations' onsets lie close together: their spread, from where one reaches 1 per μm to where all do, is 0.01 eV.", "Up to 12 eV, the mean ε₂, smoothed, has peaks of 4.4 at 8.4 eV and 6.1 at 9.5 eV.", "The onsets share the error of HSE06's gap. In our tests on crystals other than halides to which it gave 4 to 6 eV, HSE06 missed 14 measured band gaps by 0.4 eV on average, nearly always too narrow, and 28 edges of absorption by as much, either way."]}, "run_times": {"this_property": ["HSE06 single point with band energies (10 atoms, 50 k-points, bands at 2 k-points): 16 s on 16 vCPUs (AMD EPYC).", "r²SCAN single point with independent-particle optics, 2 runs (10 atoms, 5×5×5 k-mesh): 12 s (1 k-point for the optics, 33 empty bands) and 4.6 min (46 empty bands) on 4 vCPUs (AMD EPYC).", "Together these used 23 vCPU-minutes."]}}